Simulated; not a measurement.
{"formula": "Ba2Mn0.25Zn0.75ReO6", "space_group": "Fm-3m", "property": "random alloy", "of": {"alloy": "Ba2Mn1-xZnxReO6", "x": 0.75}, "method": {"name": "r²SCAN+U (U = 1.7 eV on Mn) on a special quasirandom cell of 120 atoms, at 0 K and without the entropy of mixing", "program": "The DFT code, and icet 4.0 for the arrangement", "known_error": "We have no test on such alloys, and in our tests on eight alloys of two metals, the mixing energy missed the measured or fitted one by 17 meV per atom on average, and by 48 in Cu–Au."}, "notes": ["In our tests two codes' mixing energies differed by up to 1.3 meV per atom, which here would be 0.07 eV in the interaction parameter.", "r²SCAN+U can choose the wrong magnetic order for an end member, or give one to a crystal that really has none.", "Spin–orbit coupling is left out, though it is strong on Re, and can change or remove the moments, and with them the order and any gap.", "The cell holds only 3 Mn atoms, so it is a rough stand-in for a random alloy.", "The distances are means over each shared site's 6 nearest atoms."], "caution": "Some of these results are doubtful; see the notes after them.", "values": {"mixing_energy_meV_per_atom": -0.9, "interaction_parameter_eV_per_shared_site": -0.045, "formation_energy_eV_per_atom": -2.517, "net_spin_moment_μB_per_atom": 0.02, "mean_sizes_of_spin_moments_in_atomic_spheres_μB": {"Mn": 4.14, "Re": 0.41}, "density_g_per_cm3": 7.66, "volume_Å3_per_atom": 13.43, "volume_above_vegards_law_percent": 0.2, "mean_nearest_neighbour_distances_Å": {"Mn–O": 2.16, "Zn–O": 2.13}}, "structure": {"cell": {"a": 8.128}, "sites": [["Ba", "8c", 0.25, 0.25, 0.25], [{"Mn": 0.25, "Zn": 0.75}, "4a", 0, 0, 0], ["Re", "4b", 0.5, 0.5, 0.5], ["O", "24e", 0.2631, 0, 0]], "relaxed_in": "r²SCAN+U", "starting_structure": "one between the relaxed Ba2MnReO6 and Ba2ZnReO6, both begun in the structure of Ba2MnReO6, which is a calculated one from the Materials Project"}, "ground_state": {"method": "r²SCAN+U", "program": "dft", "energy_above_hull_meV_per_atom": 1}, "notes_on_the_results": {"notes": ["The cell has no gap in r²SCAN+U, so HSE06 wasn't run.", "The mixing energy takes the end members on the cell's own k-points, and would be −0.9 meV per atom with them on their usual meshes. In our tests on small cells of metals, the k-points left errors of up to 4 meV per atom in the mixing energy.", "The cell's spins were started in the ferrimagnetic order that was found for Ba2MnReO6, but any on Zn as they lie in Ba2ZnReO6, with its ions' orbitals filled as in the end members. No other start was tried, so a lower state may exist, and a real alloy's spins may be disordered. The mixing energy is taken from each end member's own lowest state, which for Ba2ZnReO6 is ferromagnetic.", "Of its spins, 12 of the 12 on Re ended against the net moment, and none had turned over.", "The cell comes out as a metal with its U, which suits insulators: a U favours moments, and an order of charges or orbitals that would open a gap can be missed.", "The structure is the supercell's average, in Ba2MnReO6's symmetry, and the atoms lie up to 0.07 Å from its sites. A learned potential took the relaxation's first steps, and DFT finished it.", "The formation energy is relative to bcc Ba, hcp Zn, Mn's fitted energy, hcp Re and O₂'s fitted energy."]}, "run_times": {"this_property": ["r²SCAN+U single point, 24 runs (spin-polarised): from 5 s (10 atoms, 4×4×4 k-mesh) to 22 s (20 atoms, 108 k-points, light settings) on 4 vCPUs (AMD EPYC), summing to 4.0 min.", "r²SCAN+U single point (40 atoms, 54 k-points, spin-polarised, light settings): 15 s on 16 vCPUs (AMD EPYC).", "r²SCAN+U search for the lowest filling of the orbitals, 2 runs (10 atoms, 16 k-points, spin-polarised, light settings): 3 to 52 s each on 4 vCPUs (AMD EPYC).", "r²SCAN+U relaxation, 5 runs (spin-polarised): from 8 s (10 atoms, 7×7×7 k-mesh, 4 steps) to 19 s (20 atoms, 150 k-points, 7 steps) on 16 vCPUs (AMD EPYC), summing to 58 s.", "r²SCAN+U single point (20 atoms, 108 k-points, spin-polarised, light settings): 98 s on 4 vCPUs (AMD EPYC).", "r²SCAN+U single point with band energies (10 atoms, 9×9×9 k-mesh, bands at 72 k-points, spin-polarised): 10 s on 16 vCPUs (AMD EPYC).", "r²SCAN+U single point with band energies (10 atoms, 9×9×9 k-mesh, bands at 6 k-points, spin-polarised): 14 s on 4 vCPUs (AMD EPYC).", "r²SCAN+U single point with density of states (10 atoms, 5×5×5 k-mesh, 10×10×10 k-mesh for the density of states, spin-polarised): 15 s on 4 vCPUs (AMD EPYC).", "r²SCAN+U+SOC single point with density of states (10 atoms, 5×5×5 k-mesh, 10×10×10 k-mesh for the density of states): 36 s on 16 vCPUs (AMD EPYC).", "The learned potential PET-MAD, first guess at the structure, which DFT may not use (10 atoms): 15 s on 4 vCPUs (AMD EPYC).", "r²SCAN single point, 14 runs: from 7 s (10 atoms, 6×6×6 k-mesh, light settings) to 33 s (20 atoms, 108 k-points, spin-polarised, light settings) on 4 vCPUs (Intel Xeon), summing to 4.1 min.", "r²SCAN single point, 6 runs (spin-polarised): from 12 s (20 atoms, 108 k-points, light settings) to 66 s (10 atoms, 864 k-points) on 16 vCPUs (Intel Xeon), summing to 2.5 min.", "r²SCAN relaxation, 4 runs (spin-polarised): from 8 s (10 atoms, 7×7×7 k-mesh, 5 steps) to 28 s (20 atoms, 150 k-points, 7 steps) on 16 vCPUs (Intel Xeon), summing to 54 s.", "r²SCAN single point with band energies (10 atoms, 7×7×7 k-mesh, bands at 114 k-points, spin-polarised): 16 s on 16 vCPUs (Intel Xeon).", "r²SCAN single point with band energies, 2 runs (10 atoms, 7×7×7 k-mesh, bands at 24 k-points, spin-polarised): 29 to 45 s each on 4 vCPUs (Intel Xeon).", "The learned potential PET-OMat, relaxations of the shaken end members, with the choice of their supercell (120 atoms): 37 s on 4 vCPUs (AMD EPYC).", "icet and the learned potential PET-OMat, search for a special quasirandom structure, and its relaxation to start DFT from (120 atoms): 22 s on 4 vCPUs (AMD EPYC).", "r²SCAN+U relaxation, unconverged, 3 runs (120 atoms, 36 k-points, spin-polarised, 6 steps): 35 to 46 min each on 32 vCPUs (Intel Xeon), summing to 2.0 h.", "r²SCAN+U relaxation, unconverged (120 atoms, 36 k-points, spin-polarised, 7 steps): 47 min on 16 vCPUs (Intel Xeon).", "r²SCAN+U relaxation (120 atoms, 36 k-points, spin-polarised, 5 steps): 22 min on 16 vCPUs (Intel Xeon).", "r²SCAN+U single point (120 atoms, 72 k-points, spin-polarised): 13 min on 32 vCPUs (Intel Xeon).", "r²SCAN+U single point (10 atoms, 864 k-points, spin-polarised): 3.1 min on 4 vCPUs (Intel Xeon).", "r²SCAN+U single point with band energies, 4 runs (120 atoms, 72 k-points, spin-polarised): from 12 min (bands at 29 k-points) to 27 min (bands at 45 k-points) on 32 vCPUs (Intel Xeon), summing to 82 min.", "Together these used 135 vCPU-hours.", "Of these, the runs added for a random alloy's supercell (methods run: r²SCAN+U, a learned potential, r²SCAN) used 135 vCPU-hours.", "A calculation may also rest on runs that weren't added for it.", "Its runs, timed or not, include those on its pure end members."]}}